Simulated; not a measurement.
{"formula": "HgCdS2", "space_group": "P2_1/m", "property": "band gap", "method": {"name": "HSE06, without phonons or spin–orbit coupling, but for the values that name the coupling", "program": "dft", "known_error": "In our tests on 150 semiconductors to which it gave 1 to 4 eV, HSE06 missed the measured gap by 0.3 eV on average, and was up to about 1 eV too narrow in ionic ones."}, "notes": ["The change that spin–orbit coupling makes to the gap is from HSE06 made self-consistent with it."], "caution": "The crystal's structure or ground state is in some doubt; see the notes after the results.", "structure": {"cell": {"a": 6.265, "b": 3.986, "c": 7.784, "beta": 94.04}, "sites": [["Hg", "2e", -0.0606, 0.25, 0.2155], ["Cd", "2e", 0.5455, 0.25, 0.7134], ["S", "2e", 0.2573, 0.25, 0.9148], ["S", "2e", 0.2679, 0.25, 0.406]], "relaxed_in": "r²SCAN+rVV10", "starting_structure": "a calculated one from the Alexandria database"}, "values": {"band_gap_eV": 1.43, "gap_type": "direct", "valence_top_at": "Γ", "conduction_bottom_at": "Γ", "least_direct_gap_eV": 1.43, "band_gap_with_spin_orbit_eV": 1.44, "least_direct_gap_with_spin_orbit_eV": 1.44}, "ground_state": {"method": "r²SCAN+rVV10", "program": "dft", "energy_above_hull_meV_per_atom": 104, "band_gap_eV": 0.89, "band_gap_with_spin_orbit_eV": 0.89, "magnetic_order": "none"}, "notes_on_the_results": {"notes": ["The remaining notes are on the crystal's structure and ground state.", "The crystal's relaxation moved far from the starting structure.", "Another structure of this formula, one built by analogy in space group P-4m2, lies 78 meV per atom below the crystal."]}, "run_times": {"this_property": ["HSE06 single point with band energies (8 atoms, 80 k-points, bands at 2 k-points): 18 s on 16 vCPUs (AMD EPYC).", "HSE06 single point (8 atoms, 30 k-points): 8 s on 16 vCPUs (AMD EPYC).", "HSE06+SOC single point (8 atoms, 30 k-points): 52 s on 16 vCPUs (AMD EPYC).", "Together these used 21 vCPU-minutes."]}}